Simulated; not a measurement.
{"formula": "SrCu3O4", "space_group": "Pm-3n", "property": "band gap", "method": {"name": "HSE06, without phonons or spin–orbit coupling", "program": "dft", "known_error": "In our tests on nine magnetic oxides of copper, HSE06's gap was always wider than the measured one, by 1.4 eV on average."}, "notes": ["Whether the gap is direct is judged in the zone of the magnetic cell, which is twice as large as the crystal's primitive cell and folds its bands.", "The remaining notes are on the crystal's structure and ground state.", "r²SCAN can choose the wrong magnetic order, or give one to a crystal that really has none."], "caution": "The crystal's structure or ground state is in some doubt; see the notes after the results.", "structure": {"cell": {"a": 5.669}, "sites": [["Sr", "2a", 0, 0, 0], ["Cu", "6c", 0.25, 0, 0.5], ["O", "8e", 0.25, 0.25, 0.25]], "relaxed_in": "r²SCAN", "starting_structure": "a calculated one from the Alexandria database"}, "values": {"band_gap_eV": 2.29, "gap_type": "indirect", "least_direct_gap_eV": 2.66, "sizes_of_the_largest_moments_within_atomic_spheres_μB": {"Cu": 0.67}}, "ground_state": {"method": "r²SCAN", "program": "dft", "energy_above_hull_meV_per_atom": 69, "band_gap_eV": 0.18, "magnetic_order": "antiferromagnetic"}, "notes_on_the_results": {"notes": ["The remaining notes are on the crystal's structure and ground state.", "Another structure of this formula, one built by analogy in space group Cmmm, lies 42 meV per atom below the crystal.", "In its magnetic order, a distortion strains the crystal by up to 0.3% and shifts atoms by up to 0.02 Å, which is averaged out in the structure that is given."]}, "run_times": {"this_property": ["HSE06 single point with band energies, 2 runs (32 atoms, 36 k-points, spin-polarised): 37 s (bands at 6 k-points) and 67 s (bands at 9 k-points) on 32 vCPUs (AMD EPYC)."]}}